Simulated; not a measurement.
{"formula": "InTiSbO6", "space_group": "P-31c", "property": "Seebeck coefficient against doping and temperature", "of": {"carriers": "holes"}, "method": {"name": "Boltzmann equation at a constant relaxation time, on HSE06's bands with spin–orbit coupling, as our own script fitted them to its levels and r²SCAN's", "program": "The DFT code and BoltzTraP2 26.3.1", "known_error": "In our only tests with gaps over 1 eV in r²SCAN, on three oxides and TiCoSb, whose gaps reach 2.2 eV, it fell short of all 14 measured coefficients, typically by a third."}, "notes": ["BoltzTraP2 interpolated the bands from 151 k-points that symmetry leaves distinct, and misses further points near the edges by about 4 meV.", "Each mass is that of one parabolic band with as many holes and the same conductivity or Seebeck coefficient.", "The values without an axis are for grains of all orientations side by side.", "While one sign of carrier conducts, the coefficient depends on how the relaxation time changes with energy, and not on its length. The second set of values has scattering in proportion to the density of states, which in doped crystals missed measurements by more, nearly always falling short, and sometimes had the wrong sign.", "Doping only moves the Fermi level in the static crystal's bands, which is crude at 10²¹ per cm³. Phonon drag and polarons are left out, and whether the crystal can be so doped or so heated isn't calculated.", "The remaining notes are on the crystal's structure and ground state.", "In a wide-gap oxide of Ti, V, Nb, Ta, Mo or W, the gap in r²SCAN is typically 0 to 15% below the measured edge of absorption, by our tests."], "caution": "Some of these results are doubtful; see the notes after them.", "values": {"net_doping_per_cm3": [1e+18, 1e+19, 1e+20, 1e+21], "seebeck_coefficient_microvolt_per_K": {"300 K": [784, 585, 388, 200], "600 K": [854, 656, 458, 260], "900 K": [884, 685, 487, 288]}, "seebeck_coefficient_with_scattering_by_density_of_states_microvolt_per_K": {"300 K": [724, 526, 329, 149], "600 K": [831, 633, 435, 243], "900 K": [880, 682, 484, 288]}, "seebeck_coefficient_by_axis_microvolt_per_K": {"a": {"300 K": [801, 603, 405, 211], "600 K": [855, 656, 458, 259], "900 K": [881, 682, 484, 285]}, "c": {"300 K": [773, 575, 378, 192], "600 K": [854, 655, 457, 261], "900 K": [886, 687, 489, 291]}}, "conductivity_over_relaxation_time_1e18_per_ohm_m_s": {"300 K": [0.0077, 0.077, 0.76, 6.8], "600 K": [0.0053, 0.053, 0.53, 5.1], "900 K": [0.0044, 0.044, 0.43, 4.2]}, "conductivity_over_relaxation_time_by_axis_1e18_per_ohm_m_s": {"a": {"300 K": [0.0043, 0.043, 0.43, 4.1], "600 K": [0.0032, 0.032, 0.32, 3.1], "900 K": [0.0026, 0.026, 0.26, 2.5]}, "c": {"300 K": [0.014, 0.14, 1.4, 12], "600 K": [0.0096, 0.096, 0.95, 9.1], "900 K": [0.0079, 0.079, 0.78, 7.6]}}, "fermi_level_below_the_valence_band_top_eV": {"300 K": [-0.18, -0.12, -0.06, 0.0], "600 K": [-0.42, -0.3, -0.18, -0.05], "900 K": [-0.66, -0.49, -0.31, -0.12]}, "conductivity_mass_in_electron_masses": {"300 K": [3.7, 3.7, 3.7, 4.1], "600 K": [5.3, 5.3, 5.3, 5.5], "900 K": [6.5, 6.5, 6.5, 6.7]}, "seebeck_mass_in_electron_masses": {"300 K": [9.4, 9.5, 9.5, 9.6], "600 K": [8.2, 8.2, 8.2, 8.0], "900 K": [6.8, 6.8, 6.8, 6.7]}, "highest_power_factor_over_relaxation_time_1e10_W_per_m_K2_s": {"300 K": 27, "600 K": 34, "900 K": 35}, "doping_at_that_power_factor_per_cm3": {"300 K": 1e+21, "600 K": 1e+21, "900 K": 1e+21}, "seebeck_coefficient_at_that_power_factor_microvolt_per_K": {"300 K": 200, "600 K": 260, "900 K": 288}, "gap_of_these_bands_eV": 4.29}, "structure": {"cell": {"a": 5.147, "c": 9.165}, "sites": [["In", "2b", 0, 0, 0], ["Ti", "2c", "1/3", "2/3", 0.25], ["Sb", "2d", "2/3", "1/3", 0.25], ["O", "12i", 0.0027, 0.3555, 0.1345]], "relaxed_in": "r²SCAN", "starting_structure": "a calculated one from the Alexandria database"}, "ground_state": {"method": "r²SCAN", "program": "dft", "energy_above_hull_meV_per_atom": 48, "magnetic_order": "none"}, "notes_on_the_results": {"notes": ["The bands are r²SCAN's, corrected by a fit to HSE06's own levels at 62 k-points. Near the edges the fit misses a point that is left out of it by about 21 meV, on average.", "The bands have a gap of 4.29 eV, against a gap of 3.20 eV in r²SCAN with spin–orbit coupling.", "Within 0.3 eV of their top, the valence bands have maxima at a point near k = (0.19, 0.08, 0.02) (one valley), at a point near k = (0.33, −0.17, 0.15) (6 valleys, 0.07 eV lower), at L (3 valleys, 0.08 eV lower) and at a point near k = (0.67, −0.33, 0.31) (2 valleys, 0.17 eV lower). Here k is in the reciprocal axes of the conventional cell. Near the conduction band's bottom the fit misses one of HSE06's own levels by 72 meV. Valleys with a barrier of under 15 meV between them count as one.", "The highest power factor is sought among the dopings of 10¹⁷ to 10²¹ per cm³ that give the coefficient the carriers' own sign, and leave the Fermi level within 0.5 eV of the gap. At 300, 600 and 900 K it is still rising at one of those limits."]}, "run_times": {"this_property": ["r²SCAN+SOC single point with band energies, 8 runs (18 atoms, 48 k-points): from 10 s (bands at 8 k-points) to 31 s (bands at 57 k-points) on 16 vCPUs (Intel Xeon), summing to 2.2 min.", "Gaussian-process model of a hybrid's correction to the bands, 5 runs: 1 to 6 s each on 4 vCPUs (Intel Xeon), summing to 17 s.", "HSE06+SOC single point with band energies, 8 runs (18 atoms, 32 k-points, light settings): from 72 s (bands at 6 k-points) to 3.5 min (bands at 9 k-points) on 32 vCPUs (Intel Xeon), summing to 16 min.", "BoltzTraP2, band interpolation and Boltzmann transport (18 atoms, 19 bands, 151 irreducible k-points): 40 s on 4 vCPUs (Intel Xeon).", "BoltzTraP2, band interpolation and search for valleys (18 atoms, 19 bands, 151 irreducible k-points): 15 s on 4 vCPUs (Intel Xeon).", "Together these used 9.2 vCPU-hours."]}}